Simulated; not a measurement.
{"title": "On MgCl₂(10-14), one Mg atom takes 1 OiPr in exchange for the surface's halide", "sort": "ligand exchange", "process": "A model of a step in thermal atomic layer etching. Materials and reagents are varied systematically, so this pair needn't be a known or workable etch.", "surface": "MgCl₂(10-14). The reacting atom is one of the top Mg atoms, chosen for its low coordination. It starts with 5 Cl as neighbours, of which no Cl is terminal.", "notation": "Each energy is that of its equation's right side less the left, so it's negative where energy is released. What isn't in square brackets is a gas. OiPr is isopropoxide.", "series": [{"series": "On chlorides, heavier halides and chlorinated surfaces, a metal atom takes 1 OiPr in exchange for the surface's halide", "what_changes": "the surface", "here": "MgCl₂(10-14)"}, {"series": "On the (10-14) face of a dichloride of the CdCl₂ type, a metal atom takes 1 OiPr in exchange for the surface's halide", "what_changes": "the compound", "here": "MgCl₂"}, {"series": "On MgCl₂(10-14), one Mg atom takes 1 of an anionic ligand in exchange for the surface's halide", "what_changes": "the ligand", "here": "OiPr"}, {"series": "On MgCl₂(10-14), one Mg atom takes one OiPr after another", "what_changes": "their number", "here": 1}], "method": {"slab": "The slab was cut from the crystal, at r²SCAN+rVV10's lattice, as a stoichiometric and nonpolar one whose ending the learned potential PET-MAD chose. Both its sides were relaxed in r²SCAN+rVV10 before its lowest atoms were held. For this record DFT relaxed all but the 18 held atoms of the slab's 72 (Mg₂₄Cl₄₈), in a periodic cell of 13.03 by 13.03 Å at 113° (1.56 nm²) that is 27.5 Å high.", "dft": "Plane-wave PAW DFT in our DFT code, with a cutoff of 570 eV (around which the plane waves fade out), the Γ point alone, Gaussian smearing of 0.02 eV and a dipole correction. Each gas is one molecule in a box, at the same cutoff. Structures were converged on r²SCAN+rVV10's own forces, to 0.03 eV/Å unless a doubt says otherwise, by our optimiser, in which a learned potential only chooses the next point. Each energy is then a single point with a search for lower electronic states, magnetic ones included. The values in HSE06-D3(BJ), rev-vdW-DF2, RPBE and ωB97M-V are such single points on r²SCAN+rVV10's structures, and not those methods' own minima or saddles. RPBE has no dispersion term, so can put a state that dispersion binds, as it does a large adsorbed molecule, far too high.", "search": "Each changed surface was searched with the potential PET-MAD-S 1.6, learned from r²SCAN without spin, with D3(BJ) added, in 144 to 480 relaxations from random starts, short hot dynamics, ligands placed anew and hops of anions. Only forms in which every ligand is whole and bonded to the reacting atom, and no other metal atom has moved by over 1.6 Å, were counted. Those counts include a deeper search, from new starts and with more moves of anions, for the surface without its Mg atom and 2 Cl. The vacancy was also searched without the limit on moves, which gained 0.1 eV at most. Molecules' shapes and spins were searched with the learned potential OrbMol-v2. DFT relaxed the lowest one or few of each, and its own lowest is given. A lower form may exist.", "crystal": "The bulk crystal is MgCl₂ in the space group R-3m, relaxed in r²SCAN+rVV10, with a 7×7×7 mesh of k-points."}, "known_errors": ["This sort missed our check against the temperatures at which chlorosilanes and TiCl₄ begin to etch fluoride powders, which tests only an order. Over 17 cases, the energy of an atom's whole removal from one flat face in r²SCAN+rVV10 put 28 of 38 like pairs (74%) in the measured order, where the mark was 75% and chance gives 50%. Those cases rest on seven slabs, and no other ligand or sort of surface was tested.", "A search with twice the effort and another seed led DFT to a form of one of the changed surfaces over 0.1 eV lower in 11 of 46 repeated cases (by up to 1.33 eV). Those repeats were made without any deeper search. On halides, slabs with 1.5 to 2.1 times the atoms changed 12 cases' energies by 0.076 eV on average (2.1% of their mean size), and by at most 0.22. VASP, on the same structures and where it found the same total moments, changed 26 cases' energies by 0.035 eV on average (1.3% of their mean size), and by at most 0.18. A finer k-mesh changed 24 cases' energies by 0.007 eV on average (0.2% of their mean size), and by at most 0.08.", "With two or more ligands on the atom, one search alone can miss a far lower form. ", "Molecules and crystals passed our check of the changes between like cases, against measured or tabulated enthalpies, which include the vibrations that these energies lack. r²SCAN+rVV10's mean errors, with their shares of the enthalpies' mean size, were 0.17 eV (5%) for 19 sublimations of halides, 0.10 eV (9%) for 13 gaseous dimers and adducts, 0.31 eV (33%) for 9 gas reactions that each exchange two to four F for Cl (half of it from InF₃ alone) and 0.33 eV (35%) for 4 reactions that form gaseous acetylacetonates. In the first two groups its values mostly lie above the enthalpies. On r²SCAN+rVV10's structures the four shares were 4, 8, 50 and 52% in HSE06-D3(BJ); 11, 10, 39 and 46% in rev-vdW-DF2; 43, 42, 41 and 53% in RPBE; 4, 5, 35 and 24% in ωB97M-V.", "Energies are electronic ones, extrapolated to no smearing, with no zero-point, thermal or entropy terms and no spin–orbit coupling. They hold for this slab and coverage, and the slab's size wasn't varied for this case.", "These are differences between minima. No barrier was calculated, nor any decomposition of the ligands, and each gas is the one written molecule, though some would condense or form larger ones."], "values": [{"quantity": "energy to take up the last ligand from its acid", "definition": "[the starting surface] + iPrOH → [the surface with 1 OiPr on its Mg atom and 1 Cl fewer] + HCl", "eV": {"r²SCAN+rVV10": 0.34, "HSE06-D3(BJ)": 0.39, "rev-vdW-DF2": 0.32, "RPBE": 0.97, "ωB97M-V": 0.28}, "agreement": "The 4 methods with dispersion agree on the sign, and span 0.11 eV, or 32% of r²SCAN+rVV10's value. RPBE, without dispersion, has the same sign as r²SCAN+rVV10."}, {"quantity": "energy for the atom to leave with its ligands", "definition": "[the surface with 1 OiPr on its Mg atom and 1 Cl fewer] → [the surface without its Mg atom and 2 Cl] + MgCl(OiPr)", "eV": {"r²SCAN+rVV10": 3.89, "HSE06-D3(BJ)": 3.96, "rev-vdW-DF2": 3.52, "RPBE": 1.88, "ωB97M-V": 3.95}, "agreement": "The 4 methods with dispersion agree on the sign, and span 0.44 eV, or 11% of r²SCAN+rVV10's value. RPBE, without dispersion, has the same sign as r²SCAN+rVV10."}, {"quantity": "energy for the atom to leave as its plain halide", "definition": "[the starting surface] → [the surface without its Mg atom and 2 Cl] + MgCl₂", "eV": {"r²SCAN+rVV10": 3.39, "HSE06-D3(BJ)": 3.48, "rev-vdW-DF2": 3.07, "RPBE": 1.98, "ωB97M-V": 3.39}, "agreement": "The 4 methods with dispersion agree on the sign, and span 0.41 eV, or 12% of r²SCAN+rVV10's value. RPBE, without dispersion, has the same sign as r²SCAN+rVV10."}, {"quantity": "energy of the whole removal from this site", "definition": "[the starting surface] + iPrOH → [the surface without its Mg atom and 2 Cl] + MgCl(OiPr) + HCl", "eV": {"r²SCAN+rVV10": 4.23, "HSE06-D3(BJ)": 4.35, "rev-vdW-DF2": 3.84, "RPBE": 2.85, "ωB97M-V": 4.23}, "agreement": "The 4 methods with dispersion agree on the sign, and span 0.51 eV, or 12% of r²SCAN+rVV10's value. RPBE, without dispersion, has the same sign as r²SCAN+rVV10."}, {"quantity": "energy of the whole removal from the bulk crystal", "definition": "[one Mg atom's share of the bulk crystal] + iPrOH → MgCl(OiPr) + HCl", "eV": {"r²SCAN+rVV10": 3.55, "HSE06-D3(BJ)": 3.65, "rev-vdW-DF2": 3.19, "RPBE": 2.39, "ωB97M-V": 3.54}, "agreement": "The 4 methods with dispersion agree on the sign, and span 0.46 eV, or 13% of r²SCAN+rVV10's value. RPBE, without dispersion, has the same sign as r²SCAN+rVV10."}], "states": {"about": "All of these are r²SCAN+rVV10's, unless a key names another method. An atom's number is its place in the cell, and a bonded neighbour is any atom within about 1.3 times the sum of the covalent radii. A slab's gap and edges are those of the whole thin slab at its k-points, surface states and underside included, so they aren't the material's own. Where a molecule has no bound empty level, its LUMO is a state of its box. The dipole is the whole cell's, and is positive where its positive end is on top. Numbers differ from state to state. Positions are those of the reacting atom, its ligands and their bonded neighbours, or of the atoms around a vacancy, with the vacuum along +z.", "each": [{"state": "the starting surface", "formula": "Mg₂₄Cl₄₈", "bonded_neighbours_Å": {"Mg24": "Cl66 2.39, Cl61 2.39, Cl48 2.44, Cl58 2.56, Cl59 2.56"}, "bonds_that_tie_it_to_the_surface_Å": {"Mg24": [2.39, 2.39, 2.44, 2.56, 2.56]}, "bader_charges_e": {"Mg24": 1.74}, "gap_eV": {"r²SCAN+rVV10": 6.11, "HSE06-D3(BJ)": 6.69}, "band_edges_from_the_vacuum_eV": {"r²SCAN+rVV10": {"highest_filled": -7.84, "lowest_empty": -1.73}, "HSE06-D3(BJ)": {"highest_filled": -8.43, "lowest_empty": -1.74}}, "dipole_e_Å": 0.01, "positions_Å": "Mg24 9.83 1.74 13.87; Cl48 9.98 1.96 11.45; Cl58 9.31 4.24 13.98; Cl59 12.34 2.24 13.98; Cl61 10.53 -0.49 14.39; Cl66 7.51 1.51 14.39"}, {"state": "the surface with 1 OiPr on its Mg atom and 1 Cl fewer", "formula": "Mg₂₄C₃H₇OCl₄₇", "other_starts_relaxed_by_dft_lie_higher_by_eV": [0.06, 0.13, 0.2], "bonded_neighbours_Å": {"Mg24": "O72 2.15, Cl60 2.38, Cl48 2.41, Cl65 2.43, Cl58 2.72"}, "bonds_that_tie_it_to_the_surface_Å": {"Mg24": [2.38, 2.41, 2.43, 2.72]}, "ligands'_bonds_to_metal_atoms_Å": ["OiPr: O72–Mg15 2.15, O72–Mg20 2.10, O72–Mg24 2.15"], "rise_from_its_starting_place_Å": -0.08, "bader_charges_e": {"Mg24": 1.74, "O72": -1.41, "sum over the ligands": -0.89}, "gap_eV": {"r²SCAN+rVV10": 6.05, "HSE06-D3(BJ)": 6.65}, "band_edges_from_the_vacuum_eV": {"r²SCAN+rVV10": {"highest_filled": -7.45, "lowest_empty": -1.4}, "HSE06-D3(BJ)": {"highest_filled": -8.05, "lowest_empty": -1.4}}, "dipole_e_Å": 0.33, "positions_Å": "Mg15 12.76 -0.15 13.82; Mg20 12.42 2.38 11.71; Mg24 9.95 1.63 13.79; Cl48 9.96 1.95 11.39; Cl58 9.33 4.28 13.90; Cl60 10.48 -0.63 14.32; Cl65 7.60 1.54 14.39; O72 12.08 1.89 13.73; C73 12.34 2.76 14.88; C74 13.75 2.59 15.39; C75 11.37 2.45 16.01; H76 12.19 3.79 14.54; H77 14.49 2.74 14.60; H78 13.90 1.59 15.82; H79 13.95 3.32 16.17; H80 11.48 1.42 16.36; H81 10.31 2.63 15.76; H82 11.56 3.12 16.85"}, {"state": "iPrOH", "formula": "C₃H₈O", "bonded_neighbours_Å": {"H1": "O2 0.96"}, "bader_charges_e": {"H1": 0.55, "O2": -1.11}}, {"state": "HCl", "formula": "HCl", "bonded_neighbours_Å": {"H1": "Cl2 1.28"}, "bader_charges_e": {"H1": 0.29, "Cl2": -0.29}}, {"state": "the surface without its Mg atom and 2 Cl", "formula": "Mg₂₃Cl₄₆", "bonded_neighbours_Å": {"Cl46": "Mg20 2.39, Mg17 2.39", "Cl63": "Mg23 2.30, Mg17 2.50", "Cl57": "Mg15 2.29, Mg20 2.50", "Mg17": "Cl46 2.39, Cl63 2.50, Cl49 2.51, Cl56 2.58, Cl44 2.59, Cl32 2.61", "Mg23": "Cl63 2.30, Cl62 2.34, Cl56 2.39, Cl54 2.40", "Mg15": "Cl57 2.29, Cl59 2.34, Cl47 2.39, Cl58 2.40", "Cl56": "Mg23 2.39, Mg14 2.50, Mg17 2.58", "Mg14": "Cl44 2.46, Cl31 2.47, Cl40 2.47, Cl56 2.50, Cl41 2.53, Cl54 2.54"}, "gap_eV": {"r²SCAN+rVV10": 5.61, "HSE06-D3(BJ)": 6.21}, "dipole_e_Å": 0.23, "positions_Å": "Mg14 6.40 6.47 11.41; Mg15 13.34 -0.01 13.90; Mg17 9.42 4.27 11.63; Mg23 6.79 4.21 13.86; Cl46 9.98 1.95 11.47; Cl56 6.86 4.01 11.48; Cl57 12.39 2.07 14.11; Cl63 9.07 4.16 14.10"}, {"state": "MgCl(OiPr)", "formula": "MgC₃H₇OCl", "bonded_neighbours_Å": {"Mg1": "O3 1.75, Cl2 2.18"}, "bader_charges_e": {"Mg1": 1.74, "Cl2": -0.86, "O3": -1.46}, "homo_lumo_gap_eV": {"r²SCAN+rVV10": 4.59, "HSE06-D3(BJ)": 5.25}, "positions_Å": "Mg1 7.60 10.30 8.09; Cl2 6.23 11.92 8.59; O3 8.69 8.99 7.67; C4 9.62 7.98 7.46; C5 9.47 6.90 8.52; C6 11.03 8.54 7.43; H7 9.42 7.52 6.48; H8 9.69 7.32 9.51; H9 8.46 6.50 8.53; H10 10.16 6.07 8.35; H11 11.27 8.99 8.40; H12 11.77 7.77 7.23; H13 11.12 9.32 6.67"}, {"state": "MgCl₂", "formula": "MgCl₂", "bonded_neighbours_Å": {"Mg1": "Cl3 2.17, Cl2 2.17"}, "bader_charges_e": {"Mg1": 1.7, "Cl3": -0.85}}]}, "run_times": ["r²SCAN+rVV10 relaxation in our DFT code, with the learned potential PET-MAD choosing the steps, 7 runs (69 to 82 atoms): 32 to 173 s each on 16 vCPUs (AMD EPYC, Intel Xeon).", "r²SCAN+rVV10 single point in our DFT code, with a search for lower electronic states, 7 runs (69 to 82 atoms): 41 to 141 s each on 16 vCPUs (AMD EPYC, Intel Xeon).", "search for low forms with the learned potential PET-MAD and D3(BJ), 5 runs (69 to 82 atoms): 631 to 1,214 s each on 16 vCPUs (AMD EPYC, Intel Xeon).", "search for low forms with the learned potential PET-MAD and D3(BJ) (72 atoms): 711 s on 32 vCPUs (AMD EPYC).", "rev-vdW-DF2 single point in our DFT code, with a search for lower electronic states, 4 runs (69 to 82 atoms): 30 to 191 s each on 16 vCPUs (AMD EPYC, Intel Xeon).", "RPBE single point in our DFT code, with a search for lower electronic states, 4 runs (69 to 82 atoms): 20 to 52 s each on 16 vCPUs (AMD EPYC, AMD EPYC 9755).", "HSE06-D3(BJ) single point in our DFT code, with a search for lower electronic states, 3 runs (69 to 72 atoms): 12 to 16 s each on one H200.", "ωB97M-V single point in our DFT code, with a search for lower electronic states, 3 runs (69 to 72 atoms): 26 to 29 s each on one H200.", "HSE06-D3(BJ) single point in our DFT code, with a search for lower electronic states (82 atoms): 15 s on one H100.", "ωB97M-V single point in our DFT code, with a search for lower electronic states (82 atoms): 31 s on one H100.", "search for a molecule's low forms with the learned potential OrbMol-v2, 4 runs (2 to 13 atoms): 8 to 19 s each on 8 vCPUs (AMD EPYC).", "r²SCAN+rVV10 relaxation of a molecule in our DFT code, with the learned potential OrbMol-v2 choosing the steps, 4 runs (2 to 13 atoms): 13 to 35 s each on 16 vCPUs (AMD EPYC).", "r²SCAN+rVV10 single point of a molecule in our DFT code, with a search for lower electronic states, 4 runs (2 to 13 atoms): 36 to 271 s each on 8 vCPUs (AMD EPYC, Intel Xeon).", "rev-vdW-DF2 single point of a molecule in our DFT code, with a search for lower electronic states, 4 runs (2 to 13 atoms): 21 to 59 s each on 8 vCPUs (AMD EPYC).", "RPBE single point of a molecule in our DFT code, with a search for lower electronic states, 4 runs (2 to 13 atoms): 9 to 34 s each on 8 vCPUs (AMD EPYC).", "HSE06-D3(BJ) single point of a molecule in our DFT code, with a search for lower electronic states, 3 runs (2 to 12 atoms): 17 to 32 s each on 8 vCPUs (AMD EPYC).", "a run of our DFT code that needed more memory (12 atoms): 41 s on 8 vCPUs (AMD EPYC).", "ωB97M-V single point of a molecule in our DFT code, with a search for lower electronic states (12 atoms): 16 s on one H200.", "ωB97M-V single point of a molecule in our DFT code, with a search for lower electronic states, 2 runs (2 to 3 atoms): 52 to 60 s each on 8 vCPUs (AMD EPYC).", "HSE06-D3(BJ) single point of a molecule in our DFT code, with a search for lower electronic states (13 atoms): 11 s on one H100.", "ωB97M-V single point of a molecule in our DFT code, with a search for lower electronic states (13 atoms): 19 s on one H100.", "r²SCAN+rVV10 single point of the bulk crystal in our DFT code, with a search for lower electronic states (3 atoms): 4 s on 16 vCPUs (AMD EPYC).", "rev-vdW-DF2 single point of the bulk crystal in our DFT code, with a search for lower electronic states (3 atoms): 4 s on 16 vCPUs (AMD EPYC).", "RPBE single point of the bulk crystal in our DFT code, with a search for lower electronic states (3 atoms): 4 s on 16 vCPUs (AMD EPYC).", "HSE06-D3(BJ) single point of the bulk crystal in our DFT code, with a search for lower electronic states (3 atoms): 69 s on 16 vCPUs (AMD EPYC).", "ωB97M-V single point of the bulk crystal in our DFT code, with a search for lower electronic states (3 atoms): 16 s on one H200."]}